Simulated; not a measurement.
{"formula": "MgMn2Si4O12", "space_group": "C2", "property": "surface energy and band edges", "of": {"face": "(0 1 0)", "terminations": ["2 O, with Mg at 0.30 Å, 2 Si (out of MnSi2) at 1.45 Å and 2 O at 1.55 Å beneath it as cut", "Mn (out of MnSi2), with 2 O at 1.17 Å and MnSi2O2 at 2.68 Å beneath it as cut"]}, "method": {"name": "r²SCAN+U (U = 1.7 eV on Mn) on a slab", "program": "dft"}, "notes": ["The cut isn't flat, but goes round some atoms.", "The cut breaks 12.3 Mn–O (1.92 to 2.21 Å) and 4.1 Mg–O (2.08 Å) bonds per nm², for the two new faces together.", "The slab's two sides differ, so its energy and stress are their means, and any pair of numbers is in the order of the terminations.", "In the slab's middle, the orbitals that have a U started from the crystal's own filling. Near its faces they went on from a thinner slab's, which had started from that too. The free atoms were slightly shaken. The outer ions' other fillings weren't searched, and one may lie lower.", "The slab is bare and stoichiometric. A learned potential (PET-OMat) chose its cut and starting positions, from which r²SCAN+U relaxed it, with its middle held.", "The remaining notes are on the crystal's structure and ground state.", "In our tests on oxides, the gap in r²SCAN with a U missed measured ones by 0.5 eV on average, and was about as often too wide as too narrow.", "r²SCAN+U can choose the wrong magnetic order, or give one to a crystal that really has none."], "caution": "The crystal's structure or ground state is in some doubt; see the notes after the results.", "values": {"mean_surface_energy_J_per_m2": null, "ionisation_energy_eV": null, "electron_affinity_eV": null}, "structure": {"cell": {"a": 9.511, "b": 8.487, "c": 5.39, "beta": 108.12}, "sites": [["Mg", "2a", 0, -0.0006, 0], ["Mn", "2a", 0, 0.3727, 0], ["Mn", "2b", 0, 0.1908, 0.5], ["Si", "4c", 0.1986, 0.6876, 0.9718], ["Si", "4c", 0.2007, 0.8644, 0.4788], ["O", "4c", 0.1197, 0.1887, 0.9275], ["O", "4c", 0.1215, 0.0347, 0.4082], ["O", "4c", 0.1213, 0.3521, 0.4207], ["O", "4c", 0.1379, 0.7788, 0.6935], ["O", "4c", 0.1392, 0.7923, 0.1771], ["O", "4c", 0.1436, 0.5108, 0.9632]], "relaxed_in": "r²SCAN+U (U = 1.7 eV on Mn)", "starting_structure": "a calculated one from the Materials Project", "slab": {"atoms": 95, "thickness_A": 21.2, "surface_cell": {"a": 5.39, "b": 9.36, "gamma": 105.1}}}, "ground_state": {"method": "r²SCAN+U", "program": "dft", "energy_above_hull_meV_per_atom": 59, "magnetic_order": "ferrimagnetic"}, "notes_on_the_results": {"notes": ["The slab, or the cell that it's set against, may not have kept the crystal's state of spins and orbitals, since the slab has under a quarter of that cell's gap. More than 3.5 Å below the face, neighbouring atoms move 0.6 Å against each other as the slab relaxes, so it may no longer be a piece of this crystal. So its figures are unreliable, and none is given as a value.", "The remaining notes are on the crystal's structure and ground state.", "Learned potentials relaxed some other structures of this formula and put them higher, and DFT didn't calculate them, so one may still be lower.", "In rougher runs, whose k-points may differ, another magnetic order lies only 2.3 meV per Mn above the one that is given, and has a gap in r²SCAN+U that is about 0.5 eV wider."], "on_the_method": {"known_error": "None applies, since it gives no value."}}, "run_times": {"this_property": ["The learned potential PET-OMat, first guess at the structure, which DFT may not use (19 atoms): 42 s on 4 vCPUs (AMD EPYC).", "The learned potential PET-OMat, screening and relaxations of candidate slabs, 7 runs: from 77 s (at most 96 atoms, 1 face) to 12 min (at most 96 atoms, 13 faces) on 16 vCPUs, summing to 29 min.", "r²SCAN+U single point, 28 runs (spin-polarised): from 8 s (19 atoms, 72 k-points) to 19 min (95 atoms, 66 k-points, cell with vacuum) on 16 vCPUs, summing to 2.4 h.", "r²SCAN+U single point (19 atoms, 4×4×4 k-mesh, spin-polarised): 34 s on 4 vCPUs (Intel Xeon).", "r²SCAN+U relaxation in a fixed cell, 13 runs (spin-polarised): from 21 s (19 atoms, 72 k-points, 6 steps) to 18 min (95 atoms, 28 k-points, cell with vacuum, 17 steps) on 16 vCPUs, summing to 47 min.", "r²SCAN+U single point with band energies, 2 runs (95 atoms, spin-polarised, cell with vacuum): 9.7 min (66 k-points, bands at 22 k-points) and 12 min (77 k-points, bands at 29 k-points) on 16 vCPUs (AMD EPYC).", "r²SCAN+U single point with band energies (19 atoms, 36 k-points, bands at 1 k-point, spin-polarised): 25 s on 4 vCPUs (Intel Xeon).", "HSE06 single point with band energies (19 atoms, 36 k-points, bands at 4 k-points, spin-polarised): 43 s on 16 vCPUs (AMD EPYC).", "Together these used 64 vCPU-hours.", "These runs were for 8 cuts of its faces together."]}}